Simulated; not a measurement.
{"formula": "RuP4", "space_group": "P-1", "property": "relaxed structure and ground state", "method": {"name": "r²SCAN", "program": "VASP 6.6.1", "in_general": "The crystal is relaxed with density functional theory in VASP, a plane-wave PAW code, using r²SCAN, a meta-GGA functional, with spin. DFT starts from a learned potential's guess (PET-MAD or PET-OMat) where that lies near the starting structure, and from the starting structure too where the guess goes far. A few collinear magnetic orders are tried wherever a moment survives, and the relaxation keeps the starting symmetry unless such an order lowers it. All this is at 0 K, for perfectly ordered crystals, without zero-point energy, spin–orbit coupling, a Hubbard U or long-range dispersion forces. VASP gives the energies, forces and stresses, and our own optimiser moves the atoms and the cell, with the stress corrected for the finite cutoff."}, "structure": {"cell": {"a": 4.731, "b": 7.167, "c": 7.544, "alpha": 111.09, "beta": 90.39, "gamma": 100.51}, "sites": [["Ru", "1a", 0, 0, 0], ["Ru", "2i", 0.0588, 0.6265, 0.329], ["P", "2i", 0.1788, 0.1616, 0.7849], ["P", "2i", 0.2061, 0.7042, 0.8759], ["P", "2i", 0.2731, 0.4272, 0.4508], ["P", "2i", 0.341, 0.9141, 0.5625], ["P", "2i", 0.3914, 0.1692, 0.2318], ["P", "2i", 0.4017, 0.6318, 0.0992]], "relaxed_in": "r²SCAN", "starting_structure": "a measured one from the Crystallography Open Database", "before_relaxation": {"space_group": "P-1", "cell": {"a": 4.713, "b": 7.145, "c": 7.519, "alpha": 111.08, "beta": 90.35, "gamma": 100.48}, "sites": [["Ru", "1a", 0, 0, 0], ["Ru", "2i", 0.0583, 0.6206, 0.3286], ["P", "2i", 0.178, 0.1622, 0.7852], ["P", "2i", 0.2048, 0.7039, 0.8751], ["P", "2i", 0.2729, 0.4271, 0.4511], ["P", "2i", 0.3405, 0.9144, 0.563], ["P", "2i", 0.3914, 0.1679, 0.2315], ["P", "2i", 0.4021, 0.6317, 0.099]]}}, "values": {"volume_Å3_per_atom": 15.6, "density_g_per_cm3": 4.79, "formation_energy_eV_per_atom": -0.525, "cohesive_energy_eV_per_atom": 4.5, "band_gap_eV": 1.32, "least_direct_gap_eV": 1.5, "magnetic_order": "none"}, "measured": ["Measured at an unlisted temperature: a = 4.713 Å, b = 7.145 Å, c = 7.519 Å, α = 111.08°, β = 90.35° and γ = 100.48° (Braun and Jeitschko, Zeitschrift für anorganische und allgemeine Chemie 445, 157, 1978; COD 1534314). The relaxed volume is 1.0% larger. In the measured cell, the relaxed fractional coordinates put every atom within 0.05 Å of its measured place."], "notes_on_the_results": {"notes": ["Relaxed RuP₄: space group P-1, 15 atoms in the primitive cell, 15.60 Å³ per atom, 4.79 g/cm³", "Neighbours: Ru1 and Ru2 have 6 P at 2.32 to 2.42 Å [RuP₆ octahedron, angles 78 to 99°]. P1, P2 and P3 have 2 P at 2.16 to 2.24 Å and 2 Ru at 2.32 to 2.42 Å. P4, P5 and P6 have 3 P at 2.16 to 2.30 Å and 1 Ru at 2.34 to 2.39 Å. The shortest Ru–Ru distance is 3.64 Å.", "Formation energy: −0.525 eV per atom, from hcp Ru (space group P6_3/mmc) and black P (space group Cmce; measured enthalpies usually start from red P or else from white P, which lies higher).", "Magnetism: no moments survive from a start with parallel spins.", "Band gap (r²SCAN): 1.32 eV, indirect, from a point near k = (−0.25, 0.38, 0.25) to a point near k = (−0.19, 0.06, 0.38). At their nearest, the two edges' k-points lie 0.28 Å⁻¹ apart. The least direct gap is 1.50 eV, at a point near k = (−0.23, 0.3, 0.22). Here k is in the reciprocal axes of the conventional cell."]}, "run_times": {"this_calculation": ["VASP, r²SCAN single point (15 atoms, 24 k-points, spin-polarised, light settings): 3.3 min on 4 vCPUs (AMD EPYC).", "VASP, r²SCAN single point (15 atoms, 96 k-points): 2.9 min on 16 vCPUs (AMD EPYC).", "The learned potential PET-OMat, finite-difference Hessian to precondition DFT's relaxation, 2 runs (15 atoms): 12 to 13 s each on 4 vCPUs (AMD EPYC).", "VASP, r²SCAN relaxation, 2 runs (15 atoms): 1.9 min (24 k-points, 3 steps) and 4.9 min (96 k-points, 2 steps) on 16 vCPUs.", "VASP, r²SCAN single point with band energies (15 atoms, 45 k-points, bands at 315 k-points): 9.9 min on 16 vCPUs (AMD EPYC).", "Together these used 5.5 vCPU-hours."]}}